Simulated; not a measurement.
{"formula": "AuGaSe2", "space_group": "C2", "property": "relaxed structure and formation energy", "method": {"name": "r²SCAN+rVV10", "program": "our DFT code"}, "notes": ["A learned potential took the relaxation's first steps, and DFT finished it. No distortion of lower symmetry was looked for, except any that an order of spins or orbitals brings, so the crystal may be unstable against one.", "The values with spin–orbit coupling rest on a further run, with no atom moved. All the others leave it out. In our tests on six compounds, our DFT code and VASP differed by 0.01 eV per atom on average in the coupling's effect on the formation energy.", "The hull is built from a list of measured and predicted phases of these elements, in the same method. Most of those were relaxed by a learned potential and then loosely by DFT, which in a few left the potential's cell as it was.", "In our tests the cohesive energies of 22 transition metals missed by 0.4 eV per atom on average, and a compound carries its elements' errors in proportion.", "A label such as Se1 counts that element's sites, in the structure's order.", "The formation energy is relative to fcc Au, α-Ga and trigonal Se.", "The gap in r²SCAN+rVV10 is typically 20 to 30% too narrow, by our tests."], "caution": "Some of these results are doubtful; see the notes after them.", "values": {"formation_energy_eV_per_atom": -0.32, "energy_above_hull_meV_per_atom": 136, "cohesive_energy_eV_per_atom": 3.38, "band_gap_eV": 1.34, "gap_is_direct": false, "least_direct_gap_eV": 1.48, "density_g_per_cm3": 6.97, "volume_Å3_per_atom": 25.3, "magnetic_order": "none", "formation_energy_with_spin_orbit_eV_per_atom": -0.307, "band_gap_with_spin_orbit_eV": 1.27, "least_direct_gap_with_spin_orbit_eV": 1.4, "dimensions_of_bonding": 3, "is_polar": true, "nearest_neighbours_Å": {"Ga–Se": 2.42, "Au–Se": 2.47}, "neighbours": {"Au": "4 Se (2 at 2.47, 1 at 3.10 and 1 at 3.36 Å, the nearest two 155° apart), 1 Ga at 2.83 Å and 1 Au at 2.90 Å [AuSe₄, with angles of 88 to 155°; 1 more Se at 3.48 Å]", "Ga": "4 Se (1 at 2.42, 2 at 2.48 and 1 at 2.49 Å) and 1 Au at 2.83 Å [GaSe₄, with angles of 96 to 130°]", "Se1": "2 Au at 2.47 and 3.10 Å and 2 Ga at 2.48 and 2.49 Å", "Se2": "2 Ga at 2.42 and 2.48 Å and 2 Au at 2.47 and 3.36 Å"}, "shortest_distances_of_other_pairs_Å": {"Ga–Ga": 3.17}, "lowest_mixture_of_other_formulas": [{"formula": "Ga2Se3", "space_group": "Cc", "share_of_atoms": 0.625, "formation_energy_eV_per_atom": -0.694, "structure_is_from": "the Materials Project"}, {"formula": "AuSe", "space_group": "C2/m", "share_of_atoms": 0.25, "formation_energy_eV_per_atom": -0.088, "structure_is_from": "the Materials Project"}, {"formula": "Au", "share_of_atoms": 0.125}], "energy_above_that_mixture_meV_per_atom": 136}, "structure": {"cell": {"a": 11.669, "b": 6.459, "c": 6.272, "beta": 121.1}, "sites": [["Au", "4c", 0.1352, 0, 0.215], ["Ga", "4c", 0.1379, 0.3879, 0.0071], ["Se", "4c", 0.094, 0.3368, 0.3508], ["Se", "4c", 0.1515, 0.7601, 0.926]], "relaxed_in": "r²SCAN+rVV10", "before_relaxation": {"source": "a calculated one from the Alexandria database", "space_group": "C2", "cell": {"a": 11.776, "b": 6.654, "c": 7.725, "beta": 129.62}, "sites": [["Au", "4c", 0.1589, 0, 0.2047], ["Ga", "4c", 0.1394, 0.3908, 0.0083], ["Se", "4c", 0.1297, 0.337, 0.3194], ["Se", "4c", 0.1491, 0.7618, 0.9466]]}}, "notes_on_the_results": {"notes": ["The crystal's relaxation moved far from the starting structure.", "Through its 4 Se, Au shares an edge with 1 Au, and corners with 2 Au (Au–Se–Au 108°) and 8 Ga. Through its 4 Se, Ga shares an edge with 1 Ga, and corners with 8 Au and 2 Ga (Ga–Se–Ga 118°).", "The strongest bonds, judged by their lengths, form a three-dimensional network, which would be layers without the Au–Se bonds of 3.10 Å or more.", "Another structure of this formula, one from OQMD in space group P4_2/m, lies 55 meV per atom below the crystal. That structure has a formation energy of −0.375 eV per atom and 28.4 Å³ per atom, and is listed with 8 atoms in its primitive cell. On its own mesh of k-points, that structure's gap is 2.2 eV in r²SCAN+rVV10.", "No moments survive from a start with parallel spins.", "The band gap is indirect, from a point near k = (0.84, 0, 0.04) to Γ. The least direct gap lies at the zone-boundary point k = (1, 0, 0). Here k is in the reciprocal axes of the conventional cell."], "on_the_method": {"known_error": "On compounds with a large volume per atom in our tests, it missed measured formation enthalpies by 0.06 eV per atom and volumes by 1.7% on average. Its competing phases and elements may have used any of our builds. Put on one zero, their energies agreed within 0.13 meV per atom in nine of ten, but about one magnetic run in fifty ended in another state."}}, "run_times": {"relaxation_and_ground_state": ["The learned potential PET-MAD, first guess at the structure, which DFT may not use (8 atoms): 13 s on 4 vCPUs (Intel Xeon).", "Our DFT code, r²SCAN+rVV10 single point, 2 runs (8 atoms): 14 s (30 k-points) and 31 s (45 k-points, spin-polarised) on 4 vCPUs (Intel Xeon).", "Our DFT code, r²SCAN+rVV10 relaxation, 3 runs (8 atoms): from 14 s (120 k-points, 5 steps) to 22 s (96 k-points, 13 steps) on 16 vCPUs (Intel Xeon), summing to 54 s.", "Our DFT code, r²SCAN+rVV10 single point with band energies (8 atoms, 48 k-points, bands at 110 k-points): 18 s on 16 vCPUs (Intel Xeon).", "Our DFT code, r²SCAN+rVV10 single point with band energies, 2 runs (8 atoms, 48 k-points, bands at 20 k-points): 16 to 20 s each on 4 vCPUs (Intel Xeon).", "Our DFT code, r²SCAN+rVV10+SOC single point with band energies (8 atoms, 30 k-points, bands at 11 k-points): 16 s on 16 vCPUs (Intel Xeon).", "Together these used 30 vCPU-minutes."]}}